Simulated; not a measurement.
{"material": "amorphous Ta₀.₇Sc₀.₃O₂.₂ on GaN", "family": "amorphous insulators on GaN and silicon carbide", "design": {"channel": "GaN", "host": "Ta", "guest": "Sc", "share": 0.3, "nitrogen": 0}, "what": "band alignment of amorphous Ta₀.₇Sc₀.₃O₂.₂ on GaN(0001)", "method": "The line-up is the mean of 10 stacks in r²SCAN, and the insulator's edges are the median of 6 vibrating cells in dielectric-dependent PBE0. All were quenched with the learned potential PET-MAD. The channel's edges are HSE06's, with spin–orbit coupling. The code is our DFT code, but for the channel's lattice and spin–orbit shift and the permittivity, which are VASP's. The interfaces are abrupt, with no interlayer. A stack has a gap if r²SCAN gives it over 0.3 eV at its one k-point. The others are averaged in, and the barriers are unsound if they are the majority. The optical permittivity is from r²SCAN in VASP.", "check_against_measurements": {"summary": "Barriers for holes were compared with 18 photoemission values from three groups, mostly of simple oxides on GaN. A change of insulator within one group's values was 0.63 eV off, against 1.03 eV for predicting no change, but among the metal oxides alone it was hardly better than predicting no change. Barriers for electrons failed the same check (1.6 eV off, no better than no change), and oxynitrides, the interface's own dipole and the other properties are unchecked.", "properties": {"barrier for holes": {"bar": "missed, with an error in a change of 0.63 eV, where 0.5 was allowed and predicting no change gives 1.03", "least_change_taken_as_resolved": "0.65 eV"}}, "failed": {"barrier for electrons": "an error in a change of 1.63 eV, against a bar of 0.50 and 1.60 for predicting no change"}}, "known_limit": "Against 12 measured cases on GaN and SiC, ten of this method's conduction edges were within about 0.8 eV, as often high as low. MgO's was about 3 eV too low, and that of an oxide of Al and Ti 1.5 eV too high. So a change in the barrier for electrons between insulators was no better than predicting none.", "caveats": ["By our own rule, a cell is partly crystallised if its cations' strongest Bragg peak is over half a perfect crystal's. Glassy ones have 0.15 to 0.4 of it, and some lie between.", "The hybrid's gaps of these glasses can miss those of real films by about 2 eV either way. Silica's is 9.9 eV against a measured 8.9 (Afanas'ev and Stesmans, 2000), and MgO's barriers on GaN are 2.3 eV for holes and 0.1 for electrons, against a measured 1.2 and 2.8 (Supardan and colleagues, 2019)."], "against_photoemission": "This very pair wasn't compared. In the check's Ta₂O₅ on GaN, the insulator's conduction edge over the channel's valence edge is 0.78 eV above one group's measured value, and the barrier for holes is 0.44 eV above one group's measured value. This design may miss by another amount.", "percent_of_stacks_with_a_gap": 100.0, "channel_gap_ev": 3.154, "values": {"electron_barrier_ev": 1.565, "hole_barrier_ev": 1.11, "insulator_gap_ev": 5.829, "density_g_cm3": 6.11, "optical_permittivity": 3.789}, "standard_errors_of_sampling": {"electron_barrier_ev": 0.073, "hole_barrier_ev": 0.091, "insulator_gap_ev": 0.07, "density_g_cm3": 0.086, "optical_permittivity": 0.052}, "partly_crystallised_but_counted_with_the_rest": {"stacks": "0 of 10", "cells_of_the_glass": "0 of 6"}, "definitions": "The barrier for holes is the channel's valence edge less the insulator's, and that for electrons is the insulator's conduction edge less the channel's. By our own rule, the glass's valence edge passes over one filled level for every 20 anions, which in oxides usually puts it 0.2 to 0.7 eV under the highest, and with nitrogen can put it further. Its conduction edge passes over up to as many empty levels that are spread over fewer than ten atoms.", "run_times": ["r²SCAN and HSE06 on the channel's crystal in our DFT code (4 atoms): 11 s on 16 vCPUs (Intel Xeon).", "melt, quench and vibrations of the glass with PET-MAD, 6 runs (96 atoms): 1,505 to 1,688 s each on 4 vCPUs (AMD EPYC).", "r²SCAN relaxation of the glass in our DFT code, 6 runs (96 atoms): 323 to 549 s each on 16 vCPUs (Intel Xeon).", "levels of the glass in our DFT code, once with HSE06 and twice with dielectric-dependent PBE0, 6 runs (96 atoms): 288 to 812 s each on 16 vCPUs (Intel Xeon).", "melt and quench of the insulator on the channel with PET-MAD, 10 runs (286 atoms): 1,160 to 1,697 s each on 16 vCPUs (AMD EPYC).", "r²SCAN relaxation of the stack in our DFT code, 10 runs (376 atoms): 507 to 1,589 s each on 16 vCPUs (Intel Xeon)."]}